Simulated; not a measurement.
{"formula": "ZnGa2S4", "space_group": "P-42m", "property": "point defect", "of": {"defect": "S vacancy"}, "method": {"name": "r²SCAN supercell at one k-point, searched from several starting structures in PBEsol, corrected for its size, and set against HSE06's band edges", "program": "VASP 6.6.1, with our DFT code for the band edges and the permittivity, and pydefect 0.10.1 for the correction", "known_error": "Seven anion vacancies' levels were 0.6 eV from measured ones on average; formation energies were 0.5 eV off for Schottky and Frenkel pairs, nearly all in halides, and a like calculation of neutral oxygen vacancies was 0.8 eV off."}, "notes": ["Charges from +2 to −2 were calculated, in a supercell of 56 atoms whose images lie 10.8 Å apart. There, at one mean-value k-point, away from Γ, VASP relaxed 14 defect structures with PBEsol, and then, with r²SCAN, the best at each charge that the defect held. A relaxation stops, often at its first step in the second functional, once it is predicted to gain under 4 meV more in the first or 8 meV in the second, and that gain is counted. One that runs out of steps may have up to 50 meV left. The size correction (after Kumagai and Oba) uses a static permittivity of 8.5 to 9.1 by axis.", "The remaining notes are on the crystal's structure and ground state.", "A real form can lie above another if it is made at high pressure or temperature. DFT can also misrank two forms, as r²SCAN puts rutile above anatase, and hcp Co above bcc.", "The gap in r²SCAN is typically 20 to 30% too narrow, by our tests."], "caution": "Some of these results are doubtful; see the notes after them.", "structure": {"cell": {"a": 5.191, "c": 5.387}, "sites": [["Zn", "1a", 0, 0, 0], ["Ga", "2f", 0.5, 0, 0.5], ["S", "4n", 0.2621, 0.2621, 0.2453]], "relaxed_in": "r²SCAN", "starting_structure": "a calculated one from the Materials Project"}, "values": {"host_band_gap_eV": 3.17, "stable_charges": [2, 0, -1, -2], "transition_levels": [{"charges": "+2/0", "above_valence_band_eV": 1.19, "below_conduction_band_eV": 1.98}, {"charges": "0/-1", "above_valence_band_eV": 2.69, "below_conduction_band_eV": 0.48}, {"charges": "-1/-2", "above_valence_band_eV": 2.72, "below_conduction_band_eV": 0.46}], "formation_energy_with_fermi_level_at_valence_band_top_eV": {"+2": -0.51, "+1": 1.0, "0": 1.88, "-1": 4.57, "-2": 7.29}, "formation_energy_with_fermi_level_in_mid_gap_eV": 1.88, "growth_for_these_energies": {"favours_the_defect": "most", "chemical_potentials_from_elements_at_0_K_eV": {"S": -1.1}, "in_equilibrium_with": ["solid ZnS from the Materials Project", "solid GaS from the Materials Project"]}, "opposite_growth": {"chemical_potentials_from_elements_at_0_K_eV": {"S": 0.0}, "in_equilibrium_with": ["elemental S"], "adds_to_formation_energy_eV": 1.1}, "unpaired_electrons": {"+2": 0, "0": 0, "-1": 1, "-2": 0}, "capture_of_a_carrier": {"charge_before": 2, "captures": "electron", "zero_phonon_line_eV": 1.66, "relaxation_energy_eV": 0.94, "mean_phonon_energy_meV": 16, "huang_rhys_factor": 59.1, "classical_barrier_to_nonradiative_capture_eV": 0.14, "emission_peak_if_radiative_eV": 0.72, "emission_width_at_300_K_eV": 0.53}}, "ground_state": {"method": "r²SCAN", "program": "our DFT code", "energy_above_hull_meV_per_atom": 9, "magnetic_order": "none"}, "notes_on_the_results": {"notes": ["Aligned by the mean electrostatic potential, HSE06's valence-band top lies 0.42 eV below r²SCAN's, and its conduction-band bottom 0.21 eV above r²SCAN's, whose gap is 2.55 eV with the supercell's settings. Unless it is said below, a deep level stays put while those edges move, so its depth changes by that edge's shift.", "The level (+2/0) takes more than one electron at once (negative U), and there the charge +1 lies 0.32 eV higher.", "At a charge of +2, its 2 nearest Ga (at first 2.29 Å away) move about 0.6 Å outwards, and its nearest Zn (at first 2.33 Å away) moves about 0.55 Å outwards. At a charge of 0, its 2 nearest Ga (at first 2.29 Å away) move about 0.35 Å inwards, and its nearest Zn (at first 2.33 Å away) moves about 0.5 Å outwards. At a charge of −1, with one unpaired electron and 49% of the atoms' spin on two Ga, its 2 nearest Ga (at first 2.29 Å away) move about 0.3 Å inwards, and its nearest Zn (at first 2.33 Å away) moves about 0.7 Å inwards. At a charge of −2, one Zn atom nearby moves 1.2 Å towards the site, and then has 1 S at 2.38 Å and 2 Ga at 2.45 Å.", "At a charge of +2 the defect can capture an electron from the conduction-band bottom, which frees 1.66 eV. The atoms then move, by 6.3 amu^½ Å in mass-weighted distance, and give 0.94 eV to phonons, so the emission peaks at 0.72 eV. Of that relaxation, 0.10 eV is the correction for the cell's size, mostly for the ions' polarisation beyond it. The motion and its forces are only those within the cell. By the forces that set off that motion, the phonons' mean energy is 16 meV, and so the Huang–Rhys factor is 59. That makes the band 0.29 eV wide at half its height in the cold, and 0.53 eV at 300 K. The two states' parabolas cross 0.14 eV up, which is the classical barrier to capture without light. Any error in HSE06's gap passes into these energies. This capture is at the level (+2/+1), 1.51 eV above the valence-band top and 1.66 eV below the conduction-band bottom. That isn't among the levels above, since the state at a charge of +1 misses being stable by 0.32 eV where it comes nearest. In that state, with one unpaired electron and 50% of the atoms' spin on two Ga, its 2 nearest Ga (at first 2.29 Å away) move about 0.1 Å outwards, and its nearest Zn (at first 2.33 Å away) moves about 0.5 Å outwards. Stiff modes rule the phonons' mean energy, so the Huang–Rhys factor is a lower bound. In our tests in GaN, this method's emission peaks were 0.15 to 0.9 eV too low.", "With the Fermi level less than 0.25 eV above the valence-band top its energy is below zero, so it would form until it had pushed the Fermi level back.", "The charge −1 is stable by only 0.01 eV, which is within this method's error, so it may not be stable at all. Only the nearest neighbours are listed, so longer bonds may be left out. HSE06 often makes so wide a gap too narrow, by a few tenths of an eV or, in the widest, by over 2 eV, so levels may lie further from one edge or both than is given, and one just inside the true gap may be missed. The edges' error also passes into the formation energies of charged states, and of those with a shallow or localised carrier.", "The remaining notes are on the crystal's structure and ground state.", "The crystal lies 9 meV per atom above another structure of this formula, one from the Materials Project in space group I-4."]}, "run_times": {"this_property": ["Our DFT code, r²SCAN single point (7 atoms, 54 k-points): 8 s on 4 vCPUs (Intel Xeon).", "Our DFT code, HSE06 single point with band energies, 2 runs (7 atoms, 54 k-points): 19 s (bands at 1 k-point) and 43 s (bands at 4 k-points) on 16 vCPUs (Intel Xeon).", "Our DFT code, r²SCAN single point with band energies (7 atoms, 128 k-points, bands at 4 k-points): 9 s on 4 vCPUs (Intel Xeon).", "Our DFT code, r²SCAN DFPT Γ-point phonons, permittivity and Born charges with their ground state (7 atoms, 96 k-points, further k-points of its own for the field's response): 44 s on 4 vCPUs (AMD EPYC 9R45).", "pydefect, finite-size charge corrections, 16 runs: 2 to 3 s each on 4 vCPUs, summing to 35 s.", "Its runs, timed or not, include those on the perfect crystal, and any on an element, but not those behind its hull of competing phases."]}}